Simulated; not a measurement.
{"formula": "Ba5Y8Zn4O21", "space_group": "I4/m", "property": "spin–orbit splittings at the band edges", "method": {"name": "r²SCAN with spin–orbit coupling", "program": "dft", "known_error": "In our tests on 11 semiconductors with no atom heavier than tellurium, r²SCAN's split-off energies were typically 5% under the measured ones (in Carrier and Wei, arXiv:cond-mat/0403409), while its gaps are usually too narrow, and its spin splittings have had only one test against measurement (Sakano et al., arXiv:1205.3005)."}, "notes": ["The bands, and so the gap, were made self-consistent with spin–orbit coupling, with no atom moved.", "The crystal has an inversion, which with time reversal keeps every level twofold, so no band's spins are split.", "Coordinates of k are in the reciprocal axes of the conventional cell.", "The remaining notes are on the crystal's structure and ground state.", "The gap in r²SCAN is typically 20 to 30% too narrow, by our tests."], "values": {"r²SCAN_gap_without_the_coupling_eV": 3.86, "r²SCAN_gap_with_the_coupling_eV": 3.86, "valence_top_at": "zone-boundary point k = (1, 0, 0)", "conduction_bottom_at": "zone-boundary point k = (0.5, 0.5, 0)", "valence_spin_splitting_meV": 0, "valence_spin_splitting_coefficient_α_eV_Å": 0, "conduction_spin_splitting_meV": 0, "conduction_spin_splitting_coefficient_α_eV_Å": 0}, "structure": {"cell": {"a": 13.761, "c": 5.707}, "sites": [["Ba", "2a", 0, 0, 0], ["Ba", "8h", 0.1391, 0.4652, 0], ["Y", "8h", 0.1674, 0.7523, 0], ["Y", "8h", 0.3573, 0.5883, 0], ["Zn", "8h", 0.0408, 0.2511, 0], ["O", "2b", 0, 0, 0.5], ["O", "8h", 0.0367, 0.6283, 0], ["O", "16i", 0.0475, 0.8219, 0.2489], ["O", "16i", 0.1474, 0.2584, 0.2468]], "relaxed_in": "r²SCAN", "starting_structure": "a calculated one from the Materials Project"}, "ground_state": {"method": "r²SCAN", "program": "dft", "energy_above_hull_meV_per_atom": 0, "magnetic_order": "none"}, "notes_on_the_results": {"notes": ["Without the coupling, neither edge is a threefold level that lies clear of the other bands, so no split-off energy is given."]}, "run_times": {"this_property": ["r²SCAN+SOC single point with band energies (38 atoms, 24 k-points, with a search for the band edges over many further k-points): 58 s on 16 vCPUs (AMD EPYC)."]}}